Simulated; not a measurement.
{"formula": "V3WCr4", "space_group": "P4/mmm", "property": "electric field gradients and quadrupole couplings", "method": {"name": "r²SCAN", "program": "dft", "known_error": "In our tests on 74 crystals, none a known magnet or with a U, 83 quadrupole couplings lay typically 10% from the measured ones, but small ones can be far off, and in four salts with nearly degenerate d orbitals Fe's Mössbauer splittings were mostly 1.6 to 3 times too large."}, "notes": ["Spin–orbit coupling is left out, which can move the gradients at and beside W. In our tests it moved some heavy elements' by next to nothing, and Bi's in Bi₂Se₃ by over half.", "The gradients are those of the magnetic state, whose order, uneven filling of the orbitals or slight distortion can give a site a gradient or an asymmetry that the structure's symmetry forbids.", "The remaining notes are on the crystal's structure and ground state.", "r²SCAN puts the magnetic metals Cr, Fe and Co too low in energy beside many of their compounds, so one that has been made can seem unstable, most of all where that element is among its competing phases.", "r²SCAN can give a metal moments that are too large, or that the real one lacks, and can choose the wrong order."], "caution": "Some of these results are doubtful; see the notes after them.", "structure": {"cell": {"a": 2.956, "c": 11.799}, "sites": [["V", "1a", 0, 0, 0], ["V", "2g", 0, 0, 0.2484], ["W", "1b", 0, 0, 0.5], ["Cr", "2h", 0.5, 0.5, 0.1243], ["Cr", "2h", 0.5, 0.5, 0.3709]], "relaxed_in": "r²SCAN", "starting_structure": "a calculated one from the Alexandria database"}, "values": {"sites": null}, "ground_state": {"method": "r²SCAN", "program": "dft", "energy_above_hull_meV_per_atom": 70, "magnetic_order": "antiferromagnetic"}, "notes_on_the_results": {"notes": ["The gradients are for atoms at rest. Vzz is the tensor's principal value of largest size, in 10²¹ V/m², and η its asymmetry. C_Q is the size of eQVzz/h, for ⁵¹V, which has spin 7/2 and Q = −52 mb (Stone, IAEA, INDC(NDS)-0833, 2021). A site's number counts its element's sites in the structure's order. None is given as a value, since a gradient at V didn't settle.", "The gradient at V1 didn't settle, since its Vzz of about +0.12 changes by 0.05 on a coarser mesh of k-points.", "The gradient at V2 didn't settle, since its Vzz of about −0.12 changes by 0.05 on a coarser mesh of k-points.", "Vzz at other sites: W +1.71, Cr1 −0.06, Cr2 +0.20.", "At another element's site that isn't called unsure, a coarser mesh of k-points may change the gradient by up to a quarter, or by 0.04 × 10²¹ V/m² where it is small."]}, "run_times": {"this_property": ["r²SCAN single point with electric field gradients, 2 runs (16 atoms, spin-polarised): 46 s (576 k-points) and 2.4 min (900 k-points) on 16 vCPUs (Intel Xeon)."]}}